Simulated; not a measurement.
{"formula": "Ca2Sb", "space_group": "I4/mmm", "property": "self-trapping of a carrier as a small polaron", "of": {"carrier": "hole"}, "method": {"name": "r²SCAN+rVV10 supercell at one k-point, searched from several distortions in PBEsol, with the carrier's self-interaction avoided by taking its energy from an orbital of the distorted, neutral cell and its forces from a run with a twentieth of it, and corrected for the cell's size", "program": "VASP 6.6.1, with our DFT code for the permittivities, and pydefect 0.10.1 for the correction", "known_error": "In 34 cases in oxides and halides, of which only three were free holes, it agreed with measurement on whether a carrier traps itself."}, "notes": ["The values leave out spin–orbit coupling."], "caution": "Some of these results are doubtful; see the notes after them.", "values": {"trapping_energy_eV": null}, "structure": {"cell": {"a": 4.74, "c": 16.645}, "sites": [["Ca", "4c", 0, 0.5, 0], ["Ca", "4e", 0, 0, 0.1752], ["Sb", "4e", 0, 0, 0.3644]], "relaxed_in": "r²SCAN+rVV10", "starting_structure": "a calculated one from the Materials Project"}, "ground_state": {"method": "r²SCAN+rVV10", "program": "our DFT code", "energy_above_hull_meV_per_atom": 0, "magnetic_order": "none"}, "notes_on_the_results": {"notes": ["The supercell has 48 atoms, and its images lie 9.5 Å apart. In that cell, at one mean-value k-point, away from Γ, VASP relaxed three starting distortions with PBEsol. In r²SCAN+rVV10, at that k-point, the undistorted cell's highest filled orbital is 84% on Ca and 16% on Sb, counting only what lies within spheres about the atoms. The hole's level is the energy of the highest filled orbital of the distorted, neutral cell.", "Self-trapping energy: not settled, since from one starting structure its level reached the other band edge, which a semilocal gap puts too near, and the method can't follow it there.", "No starting structure that finished left the hole localised.", "The remaining notes are on the crystal's structure and ground state.", "In r²SCAN+rVV10, a gap as narrow as this crystal's is often half the real one, or less."]}, "run_times": {"this_property": ["Our DFT code, r²SCAN single point, 2 runs (6 atoms): 4 s (75 k-points) and 7 s (243 k-points) on 4 vCPUs (AMD EPYC).", "Our DFT code, r²SCAN single point with band energies, 2 runs (6 atoms, 147 k-points): 8 s (bands at 10 k-points) and 9 s (bands at 67 k-points) on 4 vCPUs (AMD EPYC).", "Our DFT code, r²SCAN DFPT permittivity and Born charges with their ground state (6 atoms, 75 k-points): 7.8 min on 4 vCPUs (Intel Xeon).", "Our DFT code, r²SCAN DFPT Γ-point phonons with their ground state (6 atoms, 75 k-points): 21 min on 4 vCPUs (Intel Xeon)."]}}